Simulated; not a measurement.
{"formula": "V3Al", "space_group": "Pm-3n", "property": "Bader charges", "method": {"name": "r²SCAN, with Bader's analysis of the density", "program": "our DFT code", "known_error": "In our tests on over 100 crystals, our DFT code's and VASP's mean charges of an element differed by 0.01 e in the median, and by about 0.3 e at most, in perchlorates, where our DFT code's match a calculation with all the electrons."}, "notes": ["A Bader charge is not an oxidation state: in a salt it's usually smaller, and in an alloy it also counts how the atoms share the space.", "Our own script averages the atoms' charges, and gives any maximum of the density on a bond between two like atoms of a non-metal or metalloid to those atoms.", "Electrons between the atoms, as in an electride, count as an atom's unless the density has a maximum there.", "The remaining notes are on the crystal's structure and ground state.", "A real form can lie above another if it is made at high pressure or temperature. DFT can also misrank two forms, as r²SCAN puts rutile above anatase, and hcp Co above bcc.", "r²SCAN can give a metal moments that are too large, or that the real one lacks, and can choose the wrong order."], "caution": "The crystal's structure or ground state is in some doubt; see the notes after the results.", "structure": {"cell": {"a": 4.843}, "sites": [["V", "6c", 0.25, 0, 0.5], ["Al", "2a", 0, 0, 0]], "relaxed_in": "r²SCAN", "starting_structure": "a calculated one from the Materials Project"}, "values": {"mean_charges_e": {"V": 0.17, "Al": -0.5}, "mean_basin_volumes_Å3": {"V": 13.7, "Al": 15.7}}, "ground_state": {"method": "r²SCAN", "program": "our DFT code", "energy_above_hull_meV_per_atom": 96, "magnetic_order": "antiferromagnetic"}, "notes_on_the_results": {"notes": ["The remaining notes are on the crystal's structure and ground state.", "The crystal lies 96 meV per atom above another structure of this formula, one from our own calculations in space group Fm-3m.", "In its magnetic order, a distortion strains the crystal by up to 0.9% and shifts atoms by up to 0.06 Å, which is averaged out in the structure that is given."]}, "run_times": {"this_property": ["Our DFT code, r²SCAN single point with Bader charges (8 atoms, 864 k-points, spin-polarised): 23 s on 16 vCPUs (AMD EPYC)."]}}